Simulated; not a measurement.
{"formula": "CsAuUTe3", "space_group": "Cmcm", "property": "electric field gradients and quadrupole couplings", "method": {"name": "r²SCAN+rVV10", "program": "dft", "known_error": "These runs use the DFT code's usual PAW data, as the ground state did."}, "notes": ["The gradients are for atoms at rest. Vzz is the tensor's principal value of largest size. A coupling is the size of eQVzz/h, for the isotope's tabulated quadrupole moment Q (Stone, IAEA, INDC(NDS)-0833, 2021). A site's number counts its element's sites in the structure's order.", "Spin–orbit coupling is left out, which can move the gradients at and beside Au, U and Te. In our tests it moved some heavy elements' by next to nothing, and Bi's in Bi₂Se₃ by over half.", "The gradients are those of the magnetic state, whose order, uneven filling of the orbitals or slight distortion can give a site a gradient or an asymmetry that the structure's symmetry forbids. Where it makes a site's atoms differ, the largest is given. An NQR line leaves out the hyperfine field of that order, which would split it.", "The remaining notes are on the crystal's structure and ground state.", "A partly filled 5f shell has several states in r²SCAN, and a calculation can end in one that is up to 0.1 eV per atom above the lowest, with another gap and another ranking of the magnetic orders.", "The ground state's moments on uranium are the spins alone, without the orbital moments that spin–orbit coupling brings. The real moments on uranium, and their order, may be quite different, or they may vanish.", "Spin–orbit coupling, which is left out, splits the 5f bands of uranium, and may change the band gap markedly.", "With moments on an open 5f shell, the gap in r²SCAN+rVV10 was typically one to two thirds of HSE06's in our tests, both without spin–orbit coupling, which may narrow them.", "r²SCAN+rVV10 can choose the wrong magnetic order, or give one to a crystal that really has none."], "caution": "Some of these results are doubtful; see the notes after them.", "values": {"sites": {"Cs": {"Vzz_1e21_V_per_m2": 4.05, "asymmetry": 0.37, "isotope": "133Cs", "quadrupole_coupling_size_MHz": 0.336, "highest_NQR_line_MHz": 0.071}, "Au": {"Vzz_1e21_V_per_m2": -5.0, "asymmetry": 0.15, "Vzz_axis": "along c", "isotope": "197Au", "quadrupole_coupling_size_MHz": 66.1, "highest_NQR_line_MHz": 33.2}, "U": {"Vzz_1e21_V_per_m2": null}, "Te1": {"Vzz_1e21_V_per_m2": -21.5, "asymmetry": 0.98}, "Te2": {"Vzz_1e21_V_per_m2": 27.4, "asymmetry": 0.19}}}, "structure": {"cell": {"a": 4.394, "b": 16.778, "c": 11.434}, "sites": [["Cs", "4c", 0, 0.2508, 0.25], ["Au", "4c", 0, 0.5389, 0.25], ["U", "4a", 0, 0, 0], ["Te", "4c", 0, 0.936, 0.25], ["Te", "8f", 0, 0.3737, 0.5481]], "relaxed_in": "r²SCAN+rVV10", "starting_structure": "a calculated one from the Materials Project"}, "ground_state": {"method": "r²SCAN+rVV10", "program": "dft", "energy_above_hull_meV_per_atom": 0, "magnetic_order": "antiferromagnetic", "kind_of_order_is_decided_in_this_method": false}, "notes_on_the_results": {"notes": ["In 10²¹ V/m², Vzz comes out as +18.4 (asymmetry 0.18) at U. That isn't given as a value, since the f shell may be partly filled, and this calculation can't be relied on for which of its orbitals are filled.", "By Löwdin's projections in the DFT code, Au's d orbitals hold 9.71 electrons, and dxy + dx²−y² − (dxz + dyz)/2 − dz² is +0.05, with z along the axis of Vzz. These counts move charge from anions to cations, so they compare only between sites with like neighbours, and to about 0.03 electron. A positive imbalance makes Vzz more positive, but uneven p orbitals, which aren't counted, often outweigh it.", "The gradient at Au is less sure than the known error says. Those of linear gold(I) were 11 to 38% too small, and those of square-planar gold(III) up to 1.9 mm/s off, most of all where the measured one is near zero.", "Where the asymmetry is near 1, Vzz's sign and axis say little."]}, "run_times": {"this_property": ["r²SCAN+rVV10 single point with electric field gradients (24 atoms, 60 k-points, spin-polarised): 2.4 min on 16 vCPUs (Intel Xeon).", "r²SCAN+rVV10 single point (24 atoms, 60 k-points, spin-polarised): 16 min on 16 vCPUs (AMD EPYC).", "Together these used 4.9 vCPU-hours."]}}